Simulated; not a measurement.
{"title": "The residual resistivity of amorphous Pd2Si", "composition, at.%": {"Pd": 66.7, "Si": 33.3}, "the perfect crystal": "Pd2Si (Fe2P type), P-62m (189)", "series": ["The residual resistivity of amorphous Pd–Si", "The residual resistivity of Pd2Si (Fe2P type) as it loses its order", "The residual resistivity of amorphous silicides"], "method": "The Kubo–Greenwood formula, summed by our own script on the levels and velocities of plane-wave PAW DFT in VASP 6.6.1, in r²SCAN, PBEsol and LDA, all on structures that PBEsol relaxed at 400 eV on 2×2×2 k-points. Each method has one self-consistent run on each cell, on 8 other inequivalent k-points, at 400 eV, with a Gaussian smearing of 0.1 eV and the PBE PAW datasets Si and Pd. These cells have no spin, since PBEsol, begun with parallel moments, had kept none over 0.15 μB by the end of its relaxation, though its iterations can lose weak ones. A periodic cell conducts perfectly by itself, so each one's conductivity, as a mean over directions, was summed with an added scattering rate η of 0.1 to 0.5 eV (a Lorentzian's half width), and fitted to 1/(ρ + aη) + cη. The result is the cells' mean ρ, and the extrapolation is our own. The atoms are at rest, so it leaves out phonons, as well as grain boundaries, surfaces, spin–orbit coupling and localisation beyond the cell.", "structures found by": "Three glasses of 141 atoms in a cube were quenched on the learned potential PET-MAD-XS, which has no spin, with every mass set to 40 u. Each random packing was held at 3200 K for 4 ps, cooled to 960 K at a fixed volume, in 20 ps, and then further at zero pressure. The learned potential PET-MAD relaxed its atoms, and PBEsol then relaxed those and its volume. That is a far faster quench than any real one, and a deposited film may be less dense, differently ordered, partly crystalline or of several phases.", "our tests": "We haven't tested the size of the glass's cell, or the speed of its quench.", "lab check": "This method missed its lab check on glasses. r²SCAN (or PBEsol, for one with moments) was off by a factor of 1.5 on average, where our limit for passing is 1.35, against the measured resistivities of 14 amorphous alloys of transition metals with Si, Al or N. It was too low for 12 of them, and sevenfold too low for the richest in Si. It also put two of Ti with Si in the wrong order, among three pairs that differ only in composition. All were of two elements, only one had N, and none had Cu, Ru, Rh, Ir, B, C, O or two transition metals.", "results": {"r²SCAN": {"the residual resistivity, in µΩ·cm": 155, "the same from each cell alone, µΩ·cm": [153, 159, 152], "the same from η of 0.2 to 0.6 eV, µΩ·cm": 158, "states at the Fermi level, per eV and atom": 0.29, "the perfect crystal's states there": 0.18, "energy over the perfect crystal, eV per atom": 0.141}, "PBEsol": {"the residual resistivity, in µΩ·cm": 157, "the same from each cell alone, µΩ·cm": [157, 160, 155], "the same from η of 0.2 to 0.6 eV, µΩ·cm": 160, "states at the Fermi level, per eV and atom": 0.31, "the perfect crystal's states there": 0.19, "energy over the perfect crystal, eV per atom": 0.151}, "LDA": {"the residual resistivity, in µΩ·cm": 156, "the same from each cell alone, µΩ·cm": [156, 159, 154], "the same from η of 0.2 to 0.6 eV, µΩ·cm": 159, "states at the Fermi level, per eV and atom": 0.31, "the perfect crystal's states there": 0.19, "energy over the perfect crystal, eV per atom": 0.155}}, "the methods' range, as % of their mean": 1, "each element's rough share of the states at the Fermi level within the atoms' spheres, in r²SCAN, %": {"Pd": 86, "Si": 14}, "the relaxed cells, in PBEsol": {"density, g/cm³": 9.29, "the perfect crystal's density, g/cm³": 9.61, "swelling over the perfect crystal with as many atoms, % by volume (unsure by 0.5 points or more)": 3.4, "shortest and typical distance from an atom of the first element to the nearest of the second, Å": {"Si–Si": [2.41, 3.1], "Si–Pd": [2.29, 2.37], "Pd–Pd": [2.62, 2.75]}}, "the first cell": {"vectors, Å": [[12.658, 0.0, 0.0], [0.0, 12.658, 0.0], [0.0, 0.0, 12.658]], "atoms, Å": [["Si", 2.63, 7.23, 10.05], ["Si", 5.85, 1.96, 1.23], ["Si", 12.58, 8.52, 4.14], ["Si", 10.3, 10.2, 0.88], ["Si", 8.53, 10.83, 4.34], ["Si", 8.36, 8.13, 9.96], ["Si", 9.46, 6.9, 4.33], ["Si", 5.21, 8.52, 4.76], ["Si", 0.02, 2.65, 6.75], ["Si", 9.73, 5.88, 12.35], ["Si", 0.4, 5.67, 1.46], ["Si", 2.03, 9.67, 8.61], ["Si", 1.34, 0.75, 0.3], ["Si", 11.32, 8.61, 8.06], ["Si", 2.41, 0.44, 9.27], ["Si", 2.4, 10.5, 5.06], ["Si", 0.51, 6.41, 5.64], ["Si", 11.66, 1.72, 10.06], ["Si", 3.56, 3.46, 7.99], ["Si", 3.58, 5.69, 5.37], ["Si", 6.83, 5.34, 7.44], ["Si", 11.64, 3.62, 3.48], ["Si", 7.9, 12.28, 11.58], ["Si", 11.95, 12.57, 3.28], ["Si", 6.46, 5.81, 11.61], ["Si", 1.15, 9.52, 0.83], ["Si", 3.04, 3.86, 11.78], ["Si", 8.99, 1.19, 4.01], ["Si", 3.71, 7.41, 1.14], ["Si", 7.43, 8.36, 1.48], ["Si", 4.71, 11.43, 2.77], ["Si", 6.26, 1.96, 9.12], ["Si", 4.55, 8.02, 8.45], ["Si", 11.11, 11.24, 10.56], ["Si", 0.04, 5.78, 10.19], ["Si", 5.52, 11.33, 7.5], ["Si", 4.07, 10.66, 11.97], ["Si", 2.79, 0.83, 4.91], ["Si", 7.56, 3.33, 11.07], ["Si", 8.6, 10.63, 7.79], ["Si", 8.52, 1.31, 7.7], ["Si", 11.6, 11.6, 6.76], ["Si", 7.2, 5.12, 2.9], ["Si", 10.28, 4.93, 8.38], ["Si", 2.75, 3.12, 2.93], ["Si", 6.03, 2.26, 4.83], ["Si", 9.55, 2.52, 0.14], ["Pd", 7.46, 2.71, 2.96], ["Pd", 10.56, 1.79, 2.29], ["Pd", 4.39, 8.6, 10.8], ["Pd", 11.98, 9.55, 11.9], ["Pd", 4.4, 5.66, 7.56], ["Pd", 6.3, 1.3, 11.4], ["Pd", 7.23, 12.43, 9.07], ["Pd", 0.41, 8.14, 9.82], ["Pd", 3.28, 2.13, 0.79], ["Pd", 0.59, 12.48, 5.27], ["Pd", 2.25, 7.44, 7.7], ["Pd", 9.49, 8.31, 12.24], ["Pd", 6.05, 4.98, 5.07], ["Pd", 6.17, 10.82, 11.09], ["Pd", 5.03, 3.96, 2.53], ["Pd", 5.38, 3.72, 12.4], ["Pd", 5.45, 12.27, 0.78], ["Pd", 10.81, 4.1, 10.77], ["Pd", 11.11, 10.53, 4.62], ["Pd", 6.56, 9.55, 8.72], ["Pd", 0.65, 3.18, 1.78], ["Pd", 7.95, 10.58, 0.7], ["Pd", 11.83, 1.9, 12.39], ["Pd", 10.51, 7.08, 9.79], ["Pd", 3.26, 0.11, 11.5], ["Pd", 1.95, 10.05, 11.13], ["Pd", 4.09, 9.52, 6.7], ["Pd", 5.99, 6.41, 1.2], ["Pd", 3.94, 10.97, 9.35], ["Pd", 9.03, 6.58, 1.89], ["Pd", 0.19, 3.63, 8.94], ["Pd", 11.74, 6.23, 3.47], ["Pd", 8.91, 10.43, 10.37], ["Pd", 10.57, 2.51, 7.92], ["Pd", 6.76, 0.45, 6.29], ["Pd", 5.13, 9.31, 0.97], ["Pd", 9.42, 4.53, 3.86], ["Pd", 4.11, 6.04, 11.64], ["Pd", 10.17, 12.33, 8.64], ["Pd", 0.75, 4.53, 12.0], ["Pd", 3.8, 3.22, 5.09], ["Pd", 0.51, 9.58, 6.35], ["Pd", 2.73, 11.32, 1.18], ["Pd", 8.48, 5.46, 10.42], ["Pd", 2.8, 5.08, 1.26], ["Pd", 12.46, 11.72, 1.04], ["Pd", 4.51, 1.17, 3.19], ["Pd", 0.92, 10.46, 3.2], ["Pd", 8.96, 8.31, 7.64], ["Pd", 7.15, 7.3, 3.89], ["Pd", 1.83, 7.46, 12.3], ["Pd", 2.24, 1.81, 7.0], ["Pd", 9.25, 9.06, 2.99], ["Pd", 9.38, 12.29, 6.01], ["Pd", 5.76, 3.11, 7.09], ["Pd", 6.53, 9.92, 3.25], ["Pd", 0.45, 12.36, 10.91], ["Pd", 8.16, 3.62, 8.46], ["Pd", 4.39, 6.7, 3.41], ["Pd", 8.36, 2.74, 5.74], ["Pd", 6.3, 7.54, 6.64], ["Pd", 12.48, 10.64, 8.76], ["Pd", 11.08, 1.73, 5.05], ["Pd", 1.56, 0.67, 2.74], ["Pd", 11.53, 4.53, 5.81], ["Pd", 2.32, 11.66, 7.24], ["Pd", 10.86, 4.39, 1.19], ["Pd", 2.5, 4.87, 9.66], ["Pd", 11.72, 8.6, 1.88], ["Pd", 4.49, 11.81, 5.15], ["Pd", 1.55, 7.61, 2.38], ["Pd", 11.85, 6.78, 12.34], ["Pd", 6.41, 6.88, 9.35], ["Pd", 3.99, 2.35, 10.09], ["Pd", 11.05, 7.75, 5.82], ["Pd", 1.74, 4.59, 6.75], ["Pd", 5.74, 4.33, 9.69], ["Pd", 8.0, 0.86, 1.04], ["Pd", 8.95, 5.68, 6.45], ["Pd", 7.98, 4.37, 0.59], ["Pd", 6.96, 10.15, 5.95], ["Pd", 1.77, 5.24, 3.87], ["Pd", 12.26, 6.25, 7.87], ["Pd", 1.47, 2.18, 10.94], ["Pd", 6.85, 8.18, 11.8], ["Pd", 7.0, 12.62, 3.56], ["Pd", 9.19, 1.63, 10.49], ["Pd", 3.59, 9.43, 3.21], ["Pd", 2.32, 7.87, 5.03], ["Pd", 9.75, 11.85, 2.55], ["Pd", 10.13, 12.37, 12.36], ["Pd", 0.12, 0.68, 8.22], ["Pd", 4.54, 0.72, 7.98], ["Pd", 0.94, 2.71, 4.58]]}, "run_times": ["melting and quenching, on the learned potential PET-MAD-XS, 3 runs (141 atoms): 1,193 to 1,754 s each on 4 vCPUs (AMD EPYC).", "relaxations with the learned potential PET-MAD, and not DFT, 4 runs (141 to 189 atoms): 21 to 50 s each on 4 vCPUs (AMD EPYC, Intel Xeon).", "PBEsol test for moments, in VASP, 4 runs (141 to 189 atoms): 400 to 1,687 s each on 32 vCPUs (AMD EPYC, Intel Xeon).", "PBEsol relaxation, in VASP, 5 runs (141 to 189 atoms): 209 to 1,654 s each on 32 vCPUs (AMD EPYC).", "r²SCAN single point with optical matrix elements, in VASP, 6 runs (141 to 189 atoms): 822 to 2,352 s each on 32 vCPUs (AMD EPYC, Intel Xeon).", "PBEsol single point with optical matrix elements, in VASP, 6 runs (141 to 189 atoms): 539 to 1,317 s each on 32 vCPUs (AMD EPYC).", "LDA single point with optical matrix elements, in VASP, 6 runs (141 to 189 atoms): 599 to 1,830 s each on 32 vCPUs (AMD EPYC, Intel Xeon)."]}